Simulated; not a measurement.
{"material": "amorphous Zr₀.₈Ta₀.₂O₂.₁ on monolayer WSe₂", "family": "amorphous insulators on monolayer channels", "design": {"channel": "WSe2", "host": "Zr", "guest": "Ta", "share": 0.2, "nitrogen": 0}, "what": "one periodic stack of amorphous Zr₀.₈Ta₀.₂O₂.₁ and monolayer WSe₂, with two interfaces", "formula": "Ta8W12Zr32H8O88Se24", "method": "A stack is periodic, with one perfect trigonal prismatic sheet of 12 formula units between the two faces of a film of the insulator. The film was melted and quenched alone by the learned potential PET-MAD, with every mass set to 25 u, and four hydrogens on each face, which extra anions balance (two H₂O in an oxide). Restraints kept it within 21 Å, the anions apart, and each hydrogen on an anion near its face. That potential, with D3's dispersion, laid the sheet on the film and set the stack's height. Then r²SCAN+rVV10 relaxed its atoms for up to about eight steps at Γ, and r²SCAN at one other k-point lined up the sheet and the film's middle by the potentials at their atoms. The insulator's edges are medians over 6 cells of the glass alone, which PET-MAD quenched and r²SCAN relaxed. They are from PBE0 with 1/ε∞ of exact exchange, in one snapshot of PET-MAD's zero-point and 300 K vibrations. The sheet is cut from the 2H crystal, as r²SCAN+rVV10 relaxes that. Its edges are the free sheet's in HSE06, each moved as spin–orbit coupling moves r²SCAN's. The code is our DFT code, but for the crystal, the spin–orbit shifts and the glass's ε∞, which are VASP's.", "check_against_measurements": {"summary": "This method failed its check, against 20 barriers for holes by photoemission on MoS₂ and WS₂ of one or more layers. A change of insulator was 1.31 eV off (root mean square), where 0.5 was allowed and predicting no change gives 1.28. The values were 1.0 eV off, and the worst, one each of TiO₂ and ZnO, 2.5 eV. Three changes of channel on silica were 0.95 eV off, against 0.57. Six conduction edges by internal photoemission were from 0.4 eV too low to 1.4 eV too high. These figures are from before hydrogen was tethered to the anions in the melt. The channel's gap, which the barrier for electrons subtracts, is unchecked, as are the density, the permittivity and the bonds.", "properties": {}}, "caveats": ["The barriers rest on the dipoles of the film's faces, which the potential and the assumed amount of hydrogen set, and the standard errors leave that out. The potential feels no long-range field, and nothing keeps a film unpolarised. So a stack's barriers are for the film's middle, between faces whose own can differ by 2 eV. An insulator that is grown on a sheet may meet it quite differently, and its screening of the sheet's gap isn't included.", "A stack has a gap if r²SCAN gives it over 0.3 eV at its one k-point. The others are averaged in, and the mean is unsound if they are the majority.", "By our own rule, a cell is partly crystallised if its cations' strongest Bragg peak is over half a perfect crystal's. Glassy ones have 0.15 to 0.4 of it, and some lie between.", "The hybrid's gaps of these glasses can miss those of real films by about 2 eV either way. Silica's is 9.9 eV against a measured 8.9 (Afanas'ev and Stesmans, 2000).", "The quick quench leaves defects in some films, such as molecules of water, or silicon with under four anions."], "this_stack": {"electron_barrier_ev": 0.925, "hole_barrier_ev": 2.861, "r2scan_gap_at_one_k_point_ev": 2.295}, "mean_of_all_stacks": {"electron_barrier_ev": 0.844, "hole_barrier_ev": 2.943, "percent_with_a_gap": 100.0}, "partly_crystallised": false, "strongest_bragg_peak_of_the_cations": 0.222, "closest_pair_across_without_hydrogen": {"atoms": "Se–O", "angstrom": 3.06}, "hydrogens_on_no_anion": 0, "oxygens_with_two_or_more_hydrogens": 1, "quench_ps": 14.4, "structure_from_learned_potential": {"lattice_angstrom": [[11.424, 0.0, 0.0], [-5.712, 9.894, 0.0], [0.0, 0.0, 26.013]], "sites_fractional": [["W", 0.161, 0.6701, 0.0671], ["Se", 0.8281, 0.3365, 0.0025], ["Se", 0.8284, 0.3367, 0.131], ["W", 0.328, 0.0033, 0.0671], ["Se", 0.9951, 0.6699, 0.0028], ["Se", 0.9941, 0.6699, 0.1308], ["W", 0.1616, 0.1696, 0.0664], ["Se", 0.8279, 0.8366, 0.003], ["Se", 0.829, 0.8375, 0.1309], ["W", 0.3274, 0.5026, 0.0675], ["Se", 0.9951, 0.1704, 0.0024], ["Se", 0.9957, 0.1706, 0.1306], ["W", 0.4948, 0.8378, 0.0679], ["Se", 0.1619, 0.5036, 0.003], ["Se", 0.1601, 0.5028, 0.1307], ["W", 0.495, 0.3359, 0.0665], ["Se", 0.162, 0.003, 0.0025], ["Se", 0.1614, 0.0037, 0.1309], ["W", 0.662, 0.6703, 0.0674], ["Se", 0.3287, 0.3376, 0.0027], ["Se", 0.3284, 0.3352, 0.1302], ["W", 0.8289, 0.0042, 0.0668], ["Se", 0.494, 0.6707, 0.005], ["Se", 0.4949, 0.6701, 0.1313], ["W", 0.662, 0.1704, 0.0669], ["Se", 0.3286, 0.8365, 0.0034], ["Se", 0.3272, 0.8367, 0.1314], ["W", 0.8281, 0.5028, 0.0668], ["Se", 0.495, 0.1693, 0.0027], ["Se", 0.495, 0.1701, 0.1309], ["W", 0.9953, 0.8369, 0.0668], ["Se", 0.6615, 0.504, 0.0029], ["Se", 0.6612, 0.5026, 0.1307], ["W", 0.9941, 0.3363, 0.0666], ["Se", 0.6613, 0.003, 0.0031], ["Se", 0.6629, 0.0046, 0.1311], ["Zr", 0.4188, 0.6081, 0.8374], ["O", 0.8211, 0.95, 0.4297], ["O", 0.9089, 0.5499, 0.5572], ["O", 0.6943, 0.0038, 0.2944], ["O", 0.3427, 0.4105, 0.8246], ["Zr", 0.3293, 0.6341, 0.5414], ["O", 0.6002, 0.6993, 0.3386], ["O", 0.9774, 0.2536, 0.2671], ["Zr", 0.9473, 0.8137, 0.6818], ["O", 0.087, 0.8281, 0.6163], ["Zr", 0.4749, 0.3056, 0.6933], ["Zr", 0.3044, 0.2228, 0.3607], ["Zr", 0.1584, 0.4414, 0.4245], ["O", 0.8601, 0.8952, 0.3262], ["Ta", 0.8921, 0.506, 0.3695], ["Zr", 0.8919, 0.244, 0.8036], ["O", 0.8378, 0.8765, 0.8188], ["O", 0.0934, 0.2499, 0.4486], ["Zr", 0.6528, 0.8859, 0.7816], ["O", 0.4591, 0.3927, 0.3853], ["O", 0.5965, 0.6747, 0.7914], ["Zr", 0.6764, 0.8401, 0.4948], ["O", 0.1243, 0.5194, 0.5562], ["Zr", 0.2282, 0.7533, 0.3021], ["O", 0.3195, 0.4697, 0.2324], ["O", 0.8424, 0.6832, 0.7452], ["O", 0.5846, 0.0179, 0.3868], ["O", 0.3124, 0.9094, 0.6806], ["O", 0.051, 0.2367, 0.7827], ["O", 0.5153, 0.7271, 0.6928], ["O", 0.2931, 0.905, 0.4468], ["Zr", 0.2153, 0.2587, 0.5141], ["Zr", 0.922, 0.3841, 0.5406], ["O", 0.7389, 0.3532, 0.3882], ["Zr", 0.2865, 0.0013, 0.7381], ["O", 0.54, 0.6639, 0.8974], ["O", 0.6467, 0.303, 0.6507], ["O", 0.2721, 0.2609, 0.2833], ["O", 0.5535, 0.1844, 0.4572], ["Ta", 0.1053, 0.758, 0.445], ["Ta", 0.6789, 0.0864, 0.5598], ["O", 0.7106, 0.2739, 0.5488], ["O", 0.8954, 0.1296, 0.67], ["Ta", 0.0299, 0.278, 0.6353], ["O", 0.2071, 0.365, 0.3592], ["O", 0.225, 0.0078, 0.5462], ["O", 0.1105, 0.8452, 0.2767], ["O", 0.3557, 0.5922, 0.4116], ["O", 0.4564, 0.8067, 0.5021], ["O", 0.0928, 0.9433, 0.7211], ["O", 0.8127, 0.3083, 0.7445], ["O", 0.8457, 0.1814, 0.3687], ["O", 0.039, 0.0564, 0.5093], ["Zr", 0.311, 0.955, 0.606], ["O", 0.1695, 0.569, 0.2788], ["O", 0.6527, 0.4938, 0.5493], ["O", 0.0201, 0.8634, 0.4195], ["O", 0.9731, 0.406, 0.6307], ["O", 0.2457, 0.6134, 0.8559], ["O", 0.3983, 0.2656, 0.5278], ["O", 0.1333, 0.2543, 0.5835], ["Zr", 0.7029, 0.8945, 0.3576], ["O", 0.1762, 0.3688, 0.6825], ["O", 0.9205, 0.5881, 0.4403], ["Ta", 0.8101, 0.1953, 0.3015], ["O", 0.8722, 0.1924, 0.5715], ["O", 0.3035, 0.203, 0.739], ["O", 0.0325, 0.7732, 0.5089], ["O", 0.3914, 0.1521, 0.6339], ["Zr", 0.7394, 0.9355, 0.654], ["O", 0.8762, 0.4099, 0.2983], ["O", 0.6861, 0.9139, 0.5725], ["Zr", 0.1738, 0.3899, 0.2859], ["O", 0.1057, 0.0661, 0.3585], ["O", 0.86, 0.6385, 0.3395], ["O", 0.2868, 0.5564, 0.7573], ["Zr", 0.6599, 0.1677, 0.6982], ["O", 0.5347, 0.6501, 0.5293], ["Zr", 0.9917, 0.8426, 0.3401], ["O", 0.1951, 0.649, 0.458], ["Ta", 0.491, 0.028, 0.3225], ["O", 0.2568, 0.1528, 0.4429], ["O", 0.945, 0.6221, 0.6693], ["O", 0.2128, 0.6292, 0.6676], ["O", 0.4826, 0.4015, 0.6219], ["O", 0.4835, 0.0673, 0.555], ["O", 0.4598, 0.7967, 0.8024], ["O", 0.6347, 0.0514, 0.6324], ["O", 0.6625, 0.9962, 0.7208], ["O", 0.1143, 0.7382, 0.3668], ["O", 0.3775, 0.9235, 0.2666], ["O", 0.6889, 0.6782, 0.639], ["Zr", 0.0157, 0.9138, 0.5596], ["O", 0.6354, 0.1876, 0.2933], ["Zr", 0.0814, 0.6316, 0.6114], ["Zr", 0.6381, 0.6295, 0.7239], ["O", 0.7764, 0.8477, 0.7151], ["O", 0.8195, 0.7895, 0.5296], ["Zr", 0.3972, 0.789, 0.4279], ["O", 0.9407, 0.3543, 0.8658], ["O", 0.0415, 0.4772, 0.3779], ["O", 0.7545, 0.0604, 0.8214], ["O", 0.902, 0.3299, 0.4681], ["O", 0.6896, 0.0395, 0.4894], ["O", 0.0252, 0.5756, 0.7754], ["O", 0.3892, 0.1025, 0.3458], ["O", 0.6878, 0.6352, 0.45], ["O", 0.2531, 0.8756, 0.7939], ["Zr", 0.5347, 0.5866, 0.3993], ["Zr", 0.8637, 0.5183, 0.7321], ["Zr", 0.5449, 0.2794, 0.58], ["O", 0.4308, 0.4667, 0.7109], ["O", 0.3891, 0.8253, 0.3489], ["Zr", 0.0217, 0.0519, 0.4294], ["Zr", 0.3705, 0.0941, 0.4838], ["O", 0.648, 0.4508, 0.7296], ["O", 0.5794, 0.7948, 0.4241], ["Ta", 0.5656, 0.5719, 0.5892], ["Zr", 0.2438, 0.3369, 0.7613], ["Zr", 0.8143, 0.6218, 0.5012], ["O", 0.2685, 0.4525, 0.4993], ["Zr", 0.7201, 0.1911, 0.432], ["O", 0.2753, 0.7666, 0.5798], ["O", 0.9174, 0.9265, 0.6252], ["Ta", 0.3393, 0.5801, 0.6837], ["O", 0.389, 0.571, 0.6086], ["Zr", 0.224, 0.689, 0.7927], ["O", 0.5001, 0.1508, 0.7329], ["H", 0.3388, 0.5529, 0.2161], ["H", 0.3411, 0.3007, 0.2573], ["H", 0.9631, 0.4594, 0.2809], ["H", 0.1591, 0.9194, 0.2533], ["H", 0.0256, 0.4359, 0.8721], ["H", 0.9194, 0.963, 0.8156], ["H", 0.8535, 0.813, 0.7989], ["H", 0.6326, 0.6866, 0.9001]]}, "structure_after_r2scan": {"lattice_angstrom": [[11.424, 0.0, 0.0], [-5.712, 9.894, 0.0], [0.0, 0.0, 26.013]], "sites_fractional": [["W", 0.1537, 0.6412, 0.0816], ["Se", 0.8206, 0.3087, 0.0177], ["Se", 0.8208, 0.3082, 0.1465], ["W", 0.321, 0.9748, 0.0818], ["Se", 0.9869, 0.6413, 0.0177], ["Se", 0.9878, 0.6417, 0.1463], ["W", 0.1543, 0.1421, 0.0814], ["Se", 0.8209, 0.8085, 0.0176], ["Se", 0.8212, 0.8089, 0.1462], ["W", 0.3205, 0.4749, 0.0819], ["Se", 0.9871, 0.1418, 0.0173], ["Se", 0.9878, 0.1414, 0.1457], ["W", 0.4875, 0.8098, 0.0815], ["Se", 0.154, 0.4747, 0.0174], ["Se", 0.1537, 0.4742, 0.146], ["W", 0.4874, 0.3083, 0.0818], ["Se", 0.1542, 0.9747, 0.0176], ["Se", 0.1546, 0.9758, 0.1457], ["W", 0.655, 0.6419, 0.0819], ["Se", 0.3212, 0.3091, 0.0173], ["Se", 0.3205, 0.3083, 0.1457], ["W", 0.8205, 0.9752, 0.0817], ["Se", 0.4876, 0.6419, 0.0181], ["Se", 0.4887, 0.6441, 0.1449], ["W", 0.6541, 0.142, 0.082], ["Se", 0.3203, 0.8082, 0.0172], ["Se", 0.32, 0.8074, 0.1458], ["W", 0.8205, 0.4749, 0.0822], ["Se", 0.4876, 0.1417, 0.0176], ["Se", 0.4871, 0.1417, 0.1462], ["W", 0.9873, 0.8082, 0.0819], ["Se", 0.6545, 0.4752, 0.0177], ["Se", 0.6535, 0.4748, 0.1464], ["W", 0.987, 0.3082, 0.0817], ["Se", 0.6543, 0.9759, 0.0174], ["Se", 0.6541, 0.9755, 0.1463], ["Zr", 0.4143, 0.6231, 0.8346], ["O", 0.8231, 0.9677, 0.4345], ["O", 0.9098, 0.5564, 0.5523], ["O", 0.6898, 0.0036, 0.2951], ["O", 0.3417, 0.4257, 0.8207], ["Zr", 0.3285, 0.6411, 0.5356], ["O", 0.6301, 0.7207, 0.3363], ["O", 0.9828, 0.252, 0.2631], ["Zr", 0.9425, 0.818, 0.6749], ["O", 0.0863, 0.8355, 0.6113], ["Zr", 0.4706, 0.3155, 0.6898], ["Zr", 0.325, 0.2192, 0.3533], ["Zr", 0.1678, 0.4484, 0.4174], ["O", 0.8925, 0.9378, 0.3435], ["Ta", 0.8908, 0.507, 0.3658], ["Zr", 0.8887, 0.2567, 0.8008], ["O", 0.84, 0.8874, 0.8148], ["O", 0.0924, 0.2536, 0.4423], ["Zr", 0.655, 0.899, 0.7798], ["O", 0.4667, 0.4027, 0.372], ["O", 0.5944, 0.6859, 0.7885], ["Zr", 0.6783, 0.8565, 0.4943], ["O", 0.1244, 0.5259, 0.5507], ["Zr", 0.2319, 0.7543, 0.2961], ["O", 0.3636, 0.4954, 0.2457], ["O", 0.8404, 0.69, 0.7394], ["O", 0.5849, 0.0108, 0.3852], ["O", 0.3075, 0.9166, 0.6778], ["O", 0.0488, 0.2521, 0.7785], ["O", 0.5157, 0.7391, 0.6874], ["O", 0.2975, 0.9119, 0.4428], ["Zr", 0.2131, 0.2629, 0.5068], ["Zr", 0.9217, 0.3896, 0.5369], ["O", 0.7361, 0.3542, 0.3829], ["Zr", 0.2783, 0.0113, 0.7342], ["O", 0.5231, 0.6875, 0.8969], ["O", 0.6433, 0.3109, 0.6486], ["O", 0.2798, 0.2568, 0.2777], ["O", 0.5548, 0.1927, 0.4543], ["Ta", 0.1106, 0.7642, 0.4408], ["Ta", 0.6747, 0.0966, 0.5584], ["O", 0.7105, 0.2841, 0.5481], ["O", 0.9, 0.1375, 0.6653], ["Ta", 0.0319, 0.2852, 0.6299], ["O", 0.2022, 0.3622, 0.3534], ["O", 0.2267, 0.0148, 0.5421], ["O", 0.1123, 0.8435, 0.2704], ["O", 0.3618, 0.5988, 0.4014], ["O", 0.4558, 0.8134, 0.4972], ["O", 0.0862, 0.9507, 0.7143], ["O", 0.8041, 0.314, 0.7411], ["O", 0.8465, 0.1839, 0.3651], ["O", 0.045, 0.0589, 0.4995], ["Zr", 0.3092, 0.9619, 0.6031], ["O", 0.1707, 0.5666, 0.2762], ["O", 0.6533, 0.5013, 0.5465], ["O", 0.0225, 0.8674, 0.4156], ["O", 0.9752, 0.4138, 0.6256], ["O", 0.2374, 0.624, 0.8483], ["O", 0.3971, 0.272, 0.5233], ["O", 0.1311, 0.2601, 0.5766], ["Zr", 0.711, 0.909, 0.3616], ["O", 0.1773, 0.3793, 0.677], ["O", 0.9269, 0.594, 0.4354], ["Ta", 0.8189, 0.2007, 0.2968], ["O", 0.8698, 0.1987, 0.568], ["O", 0.2983, 0.2153, 0.7349], ["O", 0.0372, 0.7797, 0.5041], ["O", 0.3887, 0.1597, 0.6308], ["Zr", 0.7398, 0.9451, 0.6513], ["O", 0.8838, 0.4107, 0.2953], ["O", 0.6838, 0.923, 0.5706], ["Zr", 0.1856, 0.3916, 0.281], ["O", 0.1343, 0.063, 0.3515], ["O", 0.8676, 0.6443, 0.3344], ["O", 0.2881, 0.5684, 0.752], ["Zr", 0.6503, 0.1729, 0.6961], ["O", 0.538, 0.6601, 0.5255], ["Zr", 0.0023, 0.8477, 0.3359], ["O", 0.2029, 0.6561, 0.4528], ["Ta", 0.5078, 0.0256, 0.3142], ["O", 0.2654, 0.1644, 0.4362], ["O", 0.9403, 0.6266, 0.6628], ["O", 0.2115, 0.6384, 0.6636], ["O", 0.4791, 0.4094, 0.6178], ["O", 0.4828, 0.0776, 0.5524], ["O", 0.4599, 0.8103, 0.7976], ["O", 0.6299, 0.0569, 0.6304], ["O", 0.6685, 0.0097, 0.7186], ["O", 0.125, 0.7531, 0.3619], ["O", 0.3872, 0.9255, 0.2611], ["O", 0.6896, 0.6839, 0.6358], ["Zr", 0.0166, 0.9218, 0.5528], ["O", 0.6458, 0.1925, 0.2851], ["Zr", 0.0805, 0.6386, 0.6064], ["Zr", 0.6359, 0.6388, 0.7215], ["O", 0.7749, 0.8555, 0.7114], ["O", 0.8191, 0.7943, 0.523], ["Zr", 0.4028, 0.7952, 0.422], ["O", 0.9382, 0.3728, 0.8608], ["O", 0.0424, 0.4848, 0.376], ["O", 0.7556, 0.0721, 0.8195], ["O", 0.8911, 0.3303, 0.4651], ["O", 0.6814, 0.0475, 0.4884], ["O", 0.0217, 0.5807, 0.7677], ["O", 0.4129, 0.1044, 0.3422], ["O", 0.6865, 0.6143, 0.4426], ["O", 0.2443, 0.884, 0.7892], ["Zr", 0.5433, 0.5922, 0.392], ["Zr", 0.8581, 0.5231, 0.7259], ["Zr", 0.5421, 0.2891, 0.5766], ["O", 0.4296, 0.4783, 0.7066], ["O", 0.3915, 0.8207, 0.3428], ["Zr", 0.023, 0.0566, 0.4178], ["Zr", 0.3704, 0.1, 0.4797], ["O", 0.643, 0.4586, 0.7266], ["O", 0.5842, 0.7937, 0.4231], ["Ta", 0.567, 0.5809, 0.5853], ["Zr", 0.2415, 0.3511, 0.7578], ["Zr", 0.8145, 0.6251, 0.4958], ["O", 0.2715, 0.4599, 0.4921], ["Zr", 0.7174, 0.1934, 0.4282], ["O", 0.2762, 0.7746, 0.5758], ["O", 0.9148, 0.9318, 0.6185], ["Ta", 0.3405, 0.5912, 0.6783], ["O", 0.3886, 0.5797, 0.6037], ["Zr", 0.2193, 0.6988, 0.7848], ["O", 0.4917, 0.159, 0.7304], ["H", 0.3911, 0.5791, 0.2281], ["H", 0.3564, 0.3076, 0.2552], ["H", 0.9731, 0.4611, 0.2792], ["H", 0.1508, 0.9106, 0.2434], ["H", 0.0235, 0.4547, 0.8668], ["H", 0.9232, 0.9732, 0.8144], ["H", 0.8574, 0.8252, 0.7948], ["H", 0.6092, 0.7071, 0.9103]]}, "definitions": "The barrier for holes is the channel's valence edge less the insulator's, and that for electrons is the insulator's conduction edge less the channel's. By our own rule, the glass's valence edge passes over one filled level for every 20 anions, which in oxides usually puts it 0.2 to 0.7 eV under the highest, and with nitrogen can put it further. Its conduction edge passes over up to as many empty levels that are spread over fewer than ten atoms.", "run_times": ["r²SCAN and HSE06 on the channel in our DFT code, 2 runs (3 to 12 atoms): 24 to 45 s each on 16 vCPUs (AMD EPYC, Intel Xeon).", "melt, quench and vibrations of the glass with PET-MAD, 6 runs (93 atoms): 1,764 to 1,951 s each on 4 vCPUs (AMD EPYC).", "r²SCAN relaxation of the glass in our DFT code, 6 runs (93 atoms): 109 to 373 s each on 16 vCPUs (AMD EPYC, Intel Xeon).", "levels of the glass in our DFT code, once with HSE06 and twice with dielectric-dependent PBE0, 6 runs (93 atoms): 173 to 375 s each on 16 vCPUs (AMD EPYC).", "melt and quench of the film with PET-MAD, 16 runs (136 atoms): 1,748 to 2,314 s each on 4 vCPUs (AMD EPYC).", "relaxation of the sheet on the film with PET-MAD and D3, 16 runs (172 atoms): 433 to 1,012 s each on 4 vCPUs (AMD EPYC).", "r²SCAN+rVV10 relaxation of the stack in our DFT code, 16 runs (172 atoms): 80 to 228 s each on 16 vCPUs (AMD EPYC, Intel Xeon)."]}